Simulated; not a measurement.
{"formula": "Li2NH", "space_group": "Pnma", "property": "orbital make-up of the electronic states", "method": {"name": "r²SCAN, with Löwdin's projections of the states", "program": "our DFT code", "known_error": "In our tests on 61 crystals, our DFT code and VASP agreed within 0.05 eV on a centre and 1 point on a share nine times in ten, but another choice of orbitals often changes a share by 10 to 60% of itself, and typically moves a centre by 0.1 eV, or by 0.3 for an early metal's d and 0.7 for a metal's p."}, "notes": ["Our DFT code projects the states on free atoms' orbitals, made orthogonal by Löwdin's method, and our own script averages over energy, so counts and shares are approximate.", "A shell's centre is the mean energy of the middle 80% of its filled states, over all its element's atoms, and its marks are the means around their 10% and 90% points. Its count includes its share of the bonds, so a formally empty shell has one too.", "What a shell has below the lowest energy that is counted, as in the 2s bands of N, O and F, is left out, so its count can be short.", "Energies are from the valence-band top, and states are counted down to −12 eV. A shell may have gaps between its marks, so its centre is a mean and needn't be a level. Weight in a distant band can pull a mark far out, and the centre too.", "The shares of the highest filled and the lowest empty state are means over any states that are degenerate with them. Those within 0.3 eV can differ, since a flatter band nearby can outweigh that state.", "The remaining notes are on the crystal's structure and ground state.", "The gap in r²SCAN is typically 20 to 30% too narrow, by our tests."], "caution": "Some of these results are doubtful; see the notes after them.", "structure": {"cell": {"a": 5.914, "b": 3.477, "c": 6.209}, "sites": [["Li", "4c", 0.12, 0.25, 0.0752], ["Li", "4c", 0.1599, 0.25, 0.7134], ["N", "4c", 0.2899, 0.25, 0.3967], ["H", "4c", 0.1158, 0.25, 0.396]], "relaxed_in": "r²SCAN", "starting_structure": "a calculated one from the Alexandria database"}, "values": {"filled_shells": {"N 2p": {"electrons_per_atom": 4.8, "centre_eV": -2.03, "lower_mark_eV": -4.9, "upper_mark_eV": -0.5}, "H 1s": {"electrons_per_atom": 0.3, "centre_eV": -4.73, "lower_mark_eV": -5.5, "upper_mark_eV": -3.9}}, "shares_within_0.3_eV_of_the_valence_band_top_percent": {"N 2p": 96, "the rest": 4}, "shares_within_0.3_eV_of_the_conduction_band_bottom_percent": {"N 2p": 10, "H 1s": 7, "the rest": 83}, "shares_of_the_highest_filled_state_percent": {"N 2p": 97, "the rest": 3}, "shares_of_the_lowest_empty_state_percent": {"N 2p": 6, "H 1s": 6, "the rest": 88}}, "ground_state": {"method": "r²SCAN", "program": "our DFT code", "energy_above_hull_meV_per_atom": 26, "magnetic_order": "none"}, "notes_on_the_results": {"notes": ["The rest of the states lies in shells that aren't named, such as most elements' outer s, or in no orbital, as between the atoms. At the conduction-band bottom it is so large that the named shells are a poor description. Most metals' empty p shells aren't projected on, so their neighbours' counts and shares take in part of that weight.", "The remaining notes are on the crystal's structure and ground state.", "The crystal lies 26 meV per atom above another structure of this formula, one from the Materials Project in space group Pnma too but with its atoms arranged differently."]}, "run_times": {"this_property": ["Our DFT code, r²SCAN single point with density of states (16 atoms, 140 k-points, 1,440-point k-mesh for the density of states): 7 s on 16 vCPUs (Intel Xeon)."]}}